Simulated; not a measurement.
{"material": "anatase TiO₂ with 3 Sc for Ti and 1 interstitial Sc in 16 formula units, in the lowest arrangement found, stress-free", "wanted": "its permittivity, soft modes and gap, as a capacitor's dielectric", "series": ["anatase TiO₂ with 3 M for Ti and 1 interstitial M in 16 formula units, in the lowest arrangement found, stress-free: M changes", "anatase TiO₂ with n times 3 Sc for Ti and 1 interstitial Sc, in the lowest arrangement found, stress-free: the share changes"], "method": "Plane-wave PAW DFT in VASP 6.6.1 (a patched build, r10), at 0 K and without spin, in a neutral periodic cell, Ti₁₃Sc₄O₃₂. It has a cutoff of 600 eV, mostly the GW potentials, a correction for Pulay stress, and 4 k-points, moved a quarter of a step off Γ. The learned potential PET-MAD relaxed all 103 distinct arrangements of the added and missing atoms. It then searched for distortions from 222 shaken starts, and PBEsol relaxed its lowest 6 minima and went on from the lowest. The arrangements had two searches, of which the second and longer favoured symmetric ones, and replaced the first only if PBEsol put it 3 meV per formula unit lower. Each functional relaxed the atoms and the lattice itself, and went on downhill wherever a vibration at Γ was unstable, alone or with a strain, whose stiffness was taken from the learned potential. So only distortions with this cell's period were tried. Force constants are by central differences: along all 144 directions in PBEsol, and along the soft and polar ones (28 in r²SCAN+rVV10 and 33 in the LDA) in the others, with PBEsol's between the rest. Optical permittivities and Born charges are by perturbation theory, which VASP doesn't have for meta-GGAs. So each permittivity that is labelled r²SCAN+rVV10 has that functional's structure and forces, but PBEsol's optical part and Born charges on that structure. For fields of 1 MV/cm, the atoms are relaxed at fixed strain under the field's forces on their zero-field Born charges, with the symmetry that the field leaves. Gaps are on a finer mesh through Γ. A hybrid's is for the r²SCAN+rVV10 structure, as PBEsol's gap there plus the hybrid's change from it on a coarse mesh. The dielectric-dependent hybrid is PBE0 with its share of exact exchange set to 1 over PBEsol's mean optical permittivity there.", "definitions": "Permittivities are relative and at fixed strain, for one domain with classical ions at 0 K, and have no part from moving walls, hopping defects or carriers. a, b and c are the conventional axes of the ideal anatase structure, as this cell deforms them. Where it shears them, values along a, b and c are along the three perpendicular directions that lie nearest to them. A mean is a third of the trace. A numerical range is for every force constant being 0.1 eV/Å² stiffer or softer, and a permittivity is given as over a value where a direction that carries a dipole is too flat to resolve. The permittivity between two fields is the change in electric displacement over the change in field, each applied to the relaxed cell. An axis's soft mode is the lowest transverse vibration that gives at least a tenth of the ions' permittivity along it, or else the one that gives most. Where several give about a tenth, a slight change in the forces can change which that is. A negative frequency is an imaginary one. A polar distortion is one that allows a polarisation which the ions on their ideal sites wouldn't, and may be only a dopant's off-centring. Shifts are from the nearest ideal sites, less the anions' mean shift. Their polarisation has no part from the electrons, and includes that of the atoms that move around a dopant or vacancy, which isn't ferroelectricity. Space groups hold within 0.012 Å, and coordinations are Hoppe's effective ones. A cell's framework is the bonds of the cations on Ti's sites, up to 1.3 times each one's mean length. The cell counts as its phase while it keeps most of the ideal framework's bonds, gains few others, and keeps roughly its shape, so it may be tilted, distorted, or rebuilt around a dopant.", "known_errors": ["Against measurements, where the first method is judged by marks that were set beforehand. In these checks alone, a cell with any polar distortion counts as having a 1/ε of 0, since none of the measured crystals is ferroelectric.", "1/ε of rutile, anatase, SnO₂ and GeO₂ at room temperature, in r²SCAN+rVV10, PBEsol and the LDA: 7 values are off by a mean 27%, 31% and 21%, or with signs −23%, −31% and −19% (mark 20%). That misses.", "1/ε of rutile, titanates and BaZrO₃ under 50 K, in r²SCAN+rVV10, PBEsol and the LDA: 6 values are off by a mean 32%, 49% and 31%, or with signs −27%, −49% and −2.7% (mark 20%). That misses.", "1/ε between undoped oxides or their axes, in r²SCAN+rVV10, PBEsol and the LDA: 20 changes are off by 23%, 24% and 26% of their mean size (mark 50%); the sign is right in 20, 20 and 20 of 20 (mark 80%). That passes. Scored again afterwards, with each polar cell's own permittivity: 20 changes are off by 24%, 26% and 26% of their mean size; the sign is right in 20, 19 and 20 of 20.", "1/ε with doping or alloying, in rutile, perovskites and MgO, where Al in rutile has only a sign, in r²SCAN+rVV10, PBEsol and the LDA: 7 changes are off by 132%, 122% and 136% of their mean size (mark 50%); the sign is right in 8, 5 and 7 of 10 (mark 80%). That misses. Scored again afterwards, with each polar cell's own permittivity: 7 changes are off by 62%, 72% and 63% of their mean size; the sign is right in 8, 6 and 7 of 10.", "SrTiO₃'s permittivity between ±1 MV/cm at room temperature, from a fit that is probably extrapolated, and which of two directions in rutile a field lowers more, in r²SCAN+rVV10, PBEsol and the LDA: 1 value is off by 39%, 54% and 17%, or with signs 39%, 54% and 17% (mark 30%); the sign is right in 1, 1 and 1 of 1 (mark 100%). That misses.", "Undoped oxides' soft modes at room temperature, in r²SCAN+rVV10, PBEsol and the LDA: 11 values are off by a mean 17%, 27% and 15%, or with signs −14%, −27% and −9% (mark 15%). That misses.", "Undoped oxides' lattice constants at room temperature, in r²SCAN+rVV10, PBEsol and the LDA: 12 values are off by a mean 0.2%, 0.3% and 1.2%, or with signs −0.2%, −0.3% and −1.2% (mark 0.5%). That passes.", "Undoped oxides' optical permittivity, which for the first method is PBEsol's on its structure, in r²SCAN+rVV10, PBEsol and the LDA: 7 values are off by a mean 15%, 16% and 15%, or with signs 15%, 16% and 15% (mark 10%). That misses.", "Undoped oxides' gaps, mostly optical ones, in HSE06, the dielectric-dependent hybrid, r²SCAN+rVV10, PBEsol and the LDA: 18 values are off by a mean 8%, 6%, 29%, 42% and 40%, or with signs −2.6%, 3.0%, −29%, −42% and −40% (mark 10%); 11 changes are off by 38%, 20%, 38%, 48% and 43% of their mean size (mark 50%); the sign is right in 10, 11, 10, 9 and 10 of 11 (mark 80%). That passes.", "A ferroelectric cell's permittivity is that of one frozen domain. So a dopant or strain that makes it more polar can lower it here, and yet raise it at room temperature, by bringing the Curie point nearer. No such permittivity has a check against measurements.", "A finer k-mesh moved a soft mode's force constant by up to 0.1 eV/Å² in rutile, anatase and SrTiO₃, which is about 3% of a permittivity of 100, and 30% of one of 1,000. Equivalent axes can differ by as much. Four cases were repeated whole on finer meshes, which moved their gaps by under 1%.", "In the first 63 repeats in Quantum ESPRESSO, with other potentials, PBEsol's 1/ε differed by a median 3%. Soft crystals differed more: KTaO₃'s permittivity was about 330 here and 2,500 there, and BaO's 109 and 75.", "A doped cell is one arrangement, and not an average over them. So the arrangement, and the cell's shape, can decide the sign of a change, and of a trend with the share.", "The learned potential slightly favours polar forms. Of the first 135 cells that were searched again from another seed, two ended lower, by 1 and 4 meV per formula unit. "], "doubts": ["Some of these results are doubtful; see the notes after them."], "static_permittivity_along_a_b_c": {"r²SCAN+rVV10": [85.6, 75.1, 22.6], "PBEsol": [70.6, 70.1, 23.8], "LDA": [116, 86.3, 21.0]}, "mean_static_permittivity": {"r²SCAN+rVV10": 61.1, "PBEsol": 54.8, "LDA": 74.6}, "principal_static_permittivities": {"r²SCAN+rVV10": [21.5, 75.9, 85.9], "PBEsol": [22.8, 70.4, 71.3], "LDA": [20.9, 86.3, 117]}, "optical_permittivity_along_a_b_c": {"PBEsol on the r²SCAN+rVV10 structure": [6.21, 5.92, 5.65], "PBEsol": [6.18, 5.89, 5.64], "LDA": [6.27, 5.99, 5.68]}, "along a (the most polarisable axis in PBEsol)": {"static_permittivity's_numerical_range": {"r²SCAN+rVV10": [80.6, 91.9], "PBEsol": [68.0, 73.7], "LDA": [103, 137]}, "permittivity_between_fields_of_±1_MV_per_cm": {"r²SCAN+rVV10": 83.7, "PBEsol": 91.2, "LDA": 71.7}, "polarisation_gained_in_each_field_uC_per_cm2": {"r²SCAN+rVV10": [9.07, 5.57], "PBEsol": [10.33, 5.64], "LDA": [6.56, 5.95]}, "energy_stored_in_each_field_J_per_cm3": {"r²SCAN+rVV10": [2.64, 2.64], "PBEsol": [3.0, 2.76], "LDA": [2.75, 2.65]}}, "soft_mode_along_a_b_c_per_cm": {"r²SCAN+rVV10": [65, 122, 328], "PBEsol": [108, 121, 318], "LDA": [52, 40, 332]}, "its_share_of_the_ions'_permittivity": {"r²SCAN+rVV10": [0.21, 0.21, 0.13], "PBEsol": [0.22, 0.22, 0.16], "LDA": [0.55, 0.29, 0.11]}, "the_cell's_lowest_and_highest_optical_vibration_per_cm": {"PBEsol": [60, 838]}, "gap_eV": {"r²SCAN+rVV10": 2.55, "PBEsol": 2.17, "LDA": 2.12, "HSE06": 3.7, "dielectric-dependent hybrid": 3.7}, "dielectric-dependent_hybrid's_share_of_exact_exchange": 0.169, "space_group": {"r²SCAN+rVV10": "P1, with a polar distortion", "PBEsol": "P1, with a polar distortion", "LDA": "P1, with a polar distortion"}, "a_b_c_A": {"r²SCAN+rVV10": [3.836, 3.909, 9.55], "PBEsol": [3.83, 3.904, 9.569], "LDA": [3.801, 3.869, 9.475]}, "angles_deg": {"r²SCAN+rVV10": [90.1, 89.9, 90.0], "PBEsol": [90.1, 89.9, 90.0], "LDA": [90.1, 89.9, 90.0]}, "volume_per_formula_unit_A3": {"r²SCAN+rVV10": 35.8, "PBEsol": 35.78, "LDA": 34.83}, "mean_polar_shift_of_Ti_along_a_b_c_A": {"r²SCAN+rVV10": [-0.008, 0.013, 0.005], "PBEsol": [-0.01, 0.017, 0.004], "LDA": [-0.003, 0.009, 0.006]}, "polarisation_of_the_ions'_shifts_by_formal_charges_uC_per_cm2": {"r²SCAN+rVV10": 5.4, "PBEsol": 5.8, "LDA": 5.4}, "what_explains_them_in_r²SCAN+rVV10": {"by_element": {"Ti": {"mean_bond_A": 1.943, "shortest_bond_A": 1.829, "coordination": 5.6, "largest_shift_A": 0.2, "mean_PBEsol_born_charge_along_a_b_c_e": [6.22, 5.88, 5.37]}, "Sc": {"mean_bond_A": 2.062, "shortest_bond_A": 1.988, "coordination": 5.7, "largest_shift_A": 0.48, "mean_PBEsol_born_charge_along_a_b_c_e": [4.26, 4.18, 3.97]}, "O": {"largest_shift_A": 0.26, "mean_PBEsol_born_charge_along_a_b_c_e": [-3.06, -2.91, -2.68]}}, "framework's_bonds": {"ideal": 96, "lost": 0, "new": 0}, "valence_edge": {"over_the_mean_potential_at_the_oxygen_cores_eV": 122.31, "elements'_shares": {"O": 0.97}}, "conduction_edge": {"over_the_mean_potential_at_the_oxygen_cores_eV": 124.85, "elements'_shares": {"Ti": 0.89, "O": 0.07}}}, "changes": {"from": "anatase TiO₂, stress-free", "1000 over the mean static permittivity": {"r²SCAN+rVV10": -4.6, "PBEsol": -1.1, "LDA": -9.0, "methods_agree_on_the_sign": "yes"}, "the permittivity between fields of ±1 MV/cm along the most polarisable axis": {"r²SCAN+rVV10": 26.4, "PBEsol": 28.6, "LDA": 18.6, "methods_agree_on_the_sign": "yes"}, "the gap, in eV": {"r²SCAN+rVV10": 0.0, "PBEsol": 0.03, "LDA": 0.01, "HSE06": 0.01, "dielectric-dependent hybrid": 0.2, "methods_agree_on_the_sign": "too close to tell"}}, "r²SCAN+rVV10_structure": {"cell_A": [[7.673, 0.003, 0.009], [0.003, 7.817, -0.009], [0.011, -0.011, 9.55]], "fractional_positions": {"Ti": "0.0010 0.9991 0.0138; 0.2428 0.2456 0.4978; 0.9998 0.2576 0.2535; 0.2358 0.9855 0.7462; 0.2448 0.7492 0.4871; 0.9998 0.7491 0.2440; 0.2375 0.5178 0.7396; 0.5012 0.9891 0.0083; 0.7473 0.2492 0.5023; 0.7639 0.9866 0.7495; 0.4999 0.5208 0.0037; 0.5043 0.7499 0.2513; 0.7621 0.5158 0.7443", "Sc": "0.0012 0.4948 0.0025; 0.5018 0.2518 0.2495; 0.7505 0.7513 0.4952; 0.4967 0.2536 0.7991", "O": "0.0008 0.9971 0.2134; 0.2594 0.2484 0.7126; 0.0018 0.2493 0.4721; 0.2500 0.9976 0.9543; 0.2471 0.9982 0.5432; 0.0006 0.2399 0.0524; 0.2435 0.2461 0.3002; 0.0013 0.0043 0.7910; 0.0007 0.4968 0.2209; 0.2434 0.7520 0.7057; 0.0082 0.7538 0.4511; 0.2627 0.4967 0.9438; 0.2478 0.5024 0.5390; 0.0048 0.7556 0.0443; 0.2501 0.7484 0.2834; 0.0015 0.4982 0.7787; 0.4994 0.9932 0.2016; 0.7382 0.2497 0.7232; 0.5010 0.2494 0.4743; 0.7506 0.9953 0.9596; 0.7552 0.0086 0.5525; 0.5000 0.2459 0.0140; 0.7585 0.2467 0.3025; 0.4997 0.9970 0.7868; 0.4989 0.5080 0.1981; 0.7572 0.7519 0.7184; 0.4918 0.7527 0.4483; 0.7377 0.5002 0.9493; 0.7540 0.4915 0.5476; 0.4956 0.7524 0.0311; 0.7482 0.7489 0.2761; 0.4999 0.5069 0.7732"}}, "notes_on_the_results": {"doubts": ["In r²SCAN+rVV10 and PBEsol a field of 1 MV/cm seems to switch the cell to another polarisation or form, which may even lie slightly lower, so the permittivity between the fields includes that jump, and may not be reversible.", "In r²SCAN+rVV10, PBEsol and the LDA the cell is polar, so its permittivity may be a frozen ferroelectric's, and far from that at room temperature."]}, "run_times": ["a search with the learned potential PET-MAD (49 atoms): 536 s on 16 vCPUs (AMD EPYC).", "a search with the learned potential PET-MAD (49 atoms): 648 s on 32 vCPUs (AMD EPYC).", "PBEsol relaxation in VASP, 7 runs (49 atoms): 377 to 864 s each on 32 vCPUs (AMD EPYC, Intel Xeon).", "PBEsol forces on displaced atoms in VASP, 12 runs (49 atoms): 1,985 to 5,259 s each on 32 vCPUs (AMD EPYC, Intel Xeon).", "forces on displaced atoms in VASP, with no result as it passed its time limit: 9,004 s on 32 vCPUs (Intel Xeon).", "r²SCAN+rVV10 relaxation in VASP, 2 runs (49 atoms): 1,049 to 1,479 s each on 32 vCPUs (AMD EPYC).", "PBEsol permittivity and Born charges by perturbation theory in VASP, 2 runs (49 atoms): 2,308 to 2,550 s each on 32 vCPUs (AMD EPYC, Intel Xeon).", "r²SCAN+rVV10 forces on displaced atoms in VASP, 10 runs (49 atoms): 1,148 to 2,384 s each on 32 vCPUs (AMD EPYC, Intel Xeon).", "r²SCAN+rVV10 relaxation under constant forces in VASP, 5 runs (49 atoms): 1,442 to 2,471 s each on 32 vCPUs (AMD EPYC).", "r²SCAN+rVV10 levels on a fine mesh in VASP (49 atoms): 2,092 s on 32 vCPUs (AMD EPYC).", "PBEsol relaxation under constant forces in VASP, 2 runs (49 atoms): 652 to 1,255 s each on 32 vCPUs (AMD EPYC, Intel Xeon).", "PBEsol levels on a fine mesh in VASP, 2 runs (49 atoms): 768 to 1,704 s each on 32 vCPUs (Intel Xeon).", "LDA relaxation in VASP (49 atoms): 435 s on 32 vCPUs (Intel Xeon).", "LDA forces on displaced atoms in VASP, 5 runs (49 atoms): 308 to 7,558 s each on 32 vCPUs (AMD EPYC, Intel Xeon).", "LDA permittivity and Born charges by perturbation theory in VASP (49 atoms): 1,436 s on 32 vCPUs (AMD EPYC).", "LDA relaxation under constant forces in VASP, 2 runs (49 atoms): 637 to 686 s each on 32 vCPUs (AMD EPYC).", "LDA levels on a fine mesh in VASP (49 atoms): 982 s on 32 vCPUs (AMD EPYC).", "HSE06 single point in VASP (49 atoms): 2,263 s on 32 vCPUs (Intel Xeon).", "dielectric-dependent hybrid single point in VASP (49 atoms): 1,949 s on 32 vCPUs (AMD EPYC)."]}